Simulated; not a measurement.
{"formula": "Ca2Pt4Ga3Sb", "space_group": "P-4m2", "property": "Mössbauer parameters", "of": {"nucleus": "121Sb"}, "method": {"name": "r²SCAN", "program": "dft", "known_error": "In our tests its isomer shifts missed 16 measured ones by 0.5 mm/s on average, and its quadrupole couplings missed 83 measured ones of various elements, three of them Sb's, by 10% in the median."}, "notes": ["The parameters are for atoms at rest. Velocities are for the γ ray of 37.13 keV. The coupling is eQVzz, for the ground level's tabulated quadrupole moment Q of −543 mb (Stone, IAEA, INDC(NDS)-0833, 2021).", "The isomer shift is against InSb, from the density at the nucleus by a straight line that is fitted to the measured shifts of 16 sites. In our tests that line put InSb itself at +0.47 mm/s, and not at zero. How well it ranks similar crystals hasn't been tested.", "Spin–orbit coupling is left out, which can move the gradients at and beside Pt and Sb. In our tests it moved some heavy elements' by next to nothing, and Bi's in Bi₂Se₃ by over half."], "values": {"sites": {"Sb": {"isomer_shift_mm_per_s": 1.63, "quadrupole_coupling_mm_per_s": 4.58, "Vzz_1e21_V_per_m2": -10.4, "asymmetry": 0, "Vzz_axis": "along c"}}}, "structure": {"cell": {"a": 4.367, "c": 10.318}, "sites": [["Ca", "2g", 0, 0.5, 0.239], ["Pt", "1a", 0, 0, 0], ["Pt", "1b", 0.5, 0.5, 0], ["Pt", "2g", 0, 0.5, 0.6401], ["Ga", "1c", 0.5, 0.5, 0.5], ["Ga", "2g", 0, 0.5, 0.8779], ["Sb", "1d", 0, 0, 0.5]], "relaxed_in": "r²SCAN", "starting_structure": "a calculated one from the Alexandria database"}, "ground_state": {"method": "r²SCAN", "program": "dft", "energy_above_hull_meV_per_atom": 57, "magnetic_order": "none"}, "notes_on_the_results": {"notes": ["By Löwdin's projections, Sb's valence shell holds 1.51 s and 3.38 p electrons, of which the p orbital along the axis of Vzz holds 1.24 electrons, and the two across it 1.07 each on average. These counts move charge from anions to cations, so they compare only between sites with like neighbours, and to about 0.03 electron. In our tests an imbalance of under 0.2 electron followed the gradient poorly. In a few test crystals an s electron was worth about −19 mm/s of shift, and a p electron +1."]}, "run_times": {"this_property": ["r²SCAN single point with electric field gradients, 2 runs (10 atoms): 16 s (968 k-points) and 26 s (2,028 k-points) on 16 vCPUs (AMD EPYC).", "r²SCAN single point (10 atoms, 432 k-points): 47 s on 4 vCPUs (AMD EPYC).", "Together these used 14 vCPU-minutes."]}}